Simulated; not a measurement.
{"formula": "Sr3UO6", "space_group": "P2_1/c", "property": "lattice thermal conductivity", "of": {"temperature_K": 300}, "method": {"name": "the phonons' Boltzmann equation by relaxation times, with three-phonon and isotope scattering, and wave-like tunnelling between branches, on forces from r²SCAN", "program": "The DFT code and phono3py 4.13, with our own scripts for the force constants", "known_error": "In our tests near 300 K, some in PBEsol, crystals that were too anharmonic for this method or had imaginary modes came out at 0.3 to 4 times the measured value."}, "notes": ["An element's sites are numbered in the order in which the structure lists them.", "Wavevectors q are in the reciprocal axes of the conventional cell.", "The vibrations are calculated without spin–orbit coupling, which can shift them with such heavy atoms.", "The remaining notes are on the crystal's structure and ground state.", "A real form can lie above another if it is made at high pressure or temperature. DFT can also misrank two forms, as r²SCAN puts rutile above anatase, and hcp Co above bcc.", "Where empty 5f levels set the gap, that in r²SCAN can be far narrower than a hybrid functional's, and we haven't tested it against measurement.", "With spin–orbit coupling a gap in r²SCAN is usually too narrow, so it needn't be nearer the real one than the gap without."], "caution": "Some of these results are doubtful; see the notes after them.", "values": {"conductivity_W_per_m_K": null}, "structure": {"cell": {"a": 6.007, "b": 6.238, "c": 10.477, "beta": 124.59}, "sites": [["Sr", "2a", 0, 0, 0], ["Sr", "4e", 0.2288, 0.0508, 0.744], ["U", "2d", 0.5, 0, 0.5], ["O", "4e", 0.1671, 0.1768, 0.4487], ["O", "4e", 0.2505, 0.7264, 0.4243], ["O", "4e", 0.3935, 0.061, 0.2749]], "relaxed_in": "r²SCAN", "starting_structure": "a measured one from the Crystallography Open Database"}, "ground_state": {"method": "r²SCAN", "program": "dft", "energy_above_hull_meV_per_atom": 6, "magnetic_order": "none"}, "notes_on_the_results": {"notes": ["The conductivity isn't settled, since the fitted force constants give imaginary phonons, among them one of 7i cm⁻¹ at q = (1/2, 0, 0) (in the Brillouin zone of P2_1/c), with 55% of its kinetic energy on Sr (35% on Sr2 and 20% on Sr1) and 45% on O (26% on O1 and 11% on O3), which may be the fit's error or a real instability.", "With the imaginary modes simply left out, phono3py gives 1.9 W/(m K) at 300 K, as a mean over directions, with principal values from 1.8 to 1.9. That is by relaxation times and tunnelling, and without four-phonon scattering. It may be far off, and counts as no value. In our test in DFT, five real crystals with modes of up to 110i cm⁻¹ came out at 0.3 to 1.9 times their measured conductivities.", "In its harmonic spectrum, by frozen waves, a mode at Γ or on the zone's boundary is too soft, beside the calculation's noise, to be sure of its frequency or that it's real.", "The remaining notes are on the crystal's structure and ground state.", "The crystal lies 6 meV per atom above another structure of this formula, one built by analogy with a form of Ca₃UO₆, in space group R-3."]}, "run_times": {"this_property": ["Drawing of randomly displaced supercells: 2 s on 4 vCPUs (AMD EPYC).", "r²SCAN single point, 52 runs: from 8 s (100 atoms, 2 k-points) to 29 s (100 atoms, 6 k-points) on 16 vCPUs (AMD EPYC), summing to 14 min.", "r²SCAN single point, 22 runs: from 20 s (60 atoms, 4 k-points) to 31 s (80 atoms, 2 k-points) on 4 vCPUs (AMD EPYC), summing to 9.7 min.", "r²SCAN DFPT permittivity and Born charges with their ground state (20 atoms, 60 k-points, 96-point k-mesh for the field's response in a reduced basis): 3.2 min on 16 vCPUs (AMD EPYC).", "phono3py, harmonic phonons, after a fit of force constants to given forces (20 atoms, 315 q-points): 2.3 min on 16 vCPUs (AMD EPYC).", "phono3py, phonon Boltzmann transport by relaxation times with three-phonon scattering, after a fit of force constants to given forces (20 atoms, 315 q-points): 3.4 min on 16 vCPUs (AMD EPYC).", "Together these used 6.6 vCPU-hours."]}}